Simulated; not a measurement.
{"formula": "Sc3Ga5O12", "space_group": "Ia-3d", "property": "effective masses", "method": {"name": "r²SCAN without spin–orbit coupling or phonons, as the bare bands' conductivity masses, averaged over each edge's carriers at 300 K", "program": "The DFT code and BoltzTraP2 26.3.1", "known_error": "We have no test on bands as narrow as its holes', whose masses depend strongly on the functional, and whose real carriers often hop as small polarons, while in our tests the electrons' masses of 12 semiconductors were 8% off HSE06's."}, "notes": ["The distance to the next band is the least at one k-point, among the states within 0.1 eV of the edge.", "A density-of-states mass gives the effective density of states at 300 K, and can lie under the conductivity mass where a band isn't parabolic.", "The remaining notes are on the crystal's structure and ground state.", "The gap in r²SCAN is typically 20 to 30% too narrow, by our tests."], "structure": {"cell": {"a": 11.95}, "sites": [["Sc", "24c", 0.125, 0, 0.25], ["Ga", "16a", 0, 0, 0], ["Ga", "24d", 0.375, 0, 0.25], ["O", "96h", 0.0242, 0.0596, 0.6519]], "relaxed_in": "r²SCAN", "starting_structure": "a calculated one from the Alexandria database"}, "values": {"electron_mass_mₑ": 0.89, "electron_density_of_states_mass_mₑ": 0.77, "effective_density_of_conduction_states_at_300_K_per_cm3": 1.7e+19, "conduction_bottom_at": "Γ", "distance_to_the_next_conduction_band_eV": 0.16, "hole_mass_mₑ": 4.7, "hole_density_of_states_mass_mₑ": 8.2, "effective_density_of_valence_states_at_300_K_per_cm3": 5.9e+20, "valence_top_at": "Γ", "distance_to_the_next_valence_band_eV": 0.0}, "ground_state": {"method": "r²SCAN", "program": "dft", "energy_above_hull_meV_per_atom": 51, "magnetic_order": "none"}, "notes_on_the_results": {"notes": ["Three bands meet at the valence top, to within 5 meV."]}, "run_times": {"this_property": ["r²SCAN single point with band energies (80 atoms, 3×3×3 k-mesh, bands at 8 k-points): 31 s on 4 vCPUs (AMD EPYC 9R45).", "r²SCAN single point with band energies, 2 runs (80 atoms, 3×3×3 k-mesh): 82 s (bands at 41 k-points) and 3.8 min (bands at 320 k-points) on 16 vCPUs (AMD EPYC).", "r²SCAN single point with band energies, 3 runs (80 atoms, 3×3×3 k-mesh): from 3 s (bands at 20 k-points) to 9 s (bands at 320 k-points) on one H100 GPU, summing to 17 s.", "BoltzTraP2, band interpolation and Boltzmann transport (80 atoms, 21 bands, 126 irreducible k-points): 8 s on 4 vCPUs (AMD EPYC).", "Together these used 85 vCPU-minutes and 17 s of an H100."]}}